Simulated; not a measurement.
{"formula": "ZnSnN2", "space_group": "I-42d", "property": "shifts of the vibrations at Γ with pressure", "method": {"name": "harmonic modes at Γ, from force constants by perturbation theory in r²SCAN, in cells with 1% less and more volume, with the shape and atoms relaxed", "program": "The DFT code, with our own scripts for the modes and their slopes", "known_error": "In our tests on 14 insulators without moments, half of 62 measured slopes, all under 10 cm⁻¹ per GPa, were met within 0.4, and nine in ten within 1.1."}, "notes": ["A Grüneisen parameter is −d ln ν/d ln V, and a slope is that times the frequency over the bulk modulus, both at zero pressure and 0 K.", "In our tests, two codes' Grüneisen parameters differed by up to 0.15 for lines above 170 cm⁻¹, and mostly by up to 0.4 for those from 90 to 150, and none under 90 was compared. For a line near 90 cm⁻¹ that pressure softens fast, they were −5.9 and −4.4.", "Polar modes are taken at their transverse frequencies.", "The values leave out spin–orbit coupling."], "caution": "The crystal's structure or ground state is in some doubt; see the notes after the results.", "values": {"highest_mode_slope_cm-1_per_GPa": 5.0, "highest_mode_gruneisen_parameter": 1.13, "least_gruneisen_parameter_of_modes_from_50_cm-1": -0.1, "modes": [{"frequency_cm-1": 142, "symmetry": "E", "allowed_in": "Raman and infrared", "gruneisen_parameter": -0.1, "slope_cm-1_per_GPa": -0.1, "kinetic_energy_and_motion": "Zn 50%, Sn 44%"}, {"frequency_cm-1": 155, "symmetry": "B1", "allowed_in": "Raman", "gruneisen_parameter": 0.8, "slope_cm-1_per_GPa": 0.8, "kinetic_energy_and_motion": "Zn 66%, Sn 31%"}, {"frequency_cm-1": 155, "symmetry": "B2", "allowed_in": "Raman and infrared", "gruneisen_parameter": 0.7, "slope_cm-1_per_GPa": 0.7, "kinetic_energy_and_motion": "Zn 62%, Sn 35%"}, {"frequency_cm-1": 178, "symmetry": "E", "allowed_in": "Raman and infrared", "gruneisen_parameter": 0.47, "slope_cm-1_per_GPa": 0.6, "kinetic_energy_and_motion": "Zn 53%, Sn 42%"}, {"frequency_cm-1": 225, "symmetry": "E", "allowed_in": "Raman and infrared", "gruneisen_parameter": 1.43, "slope_cm-1_per_GPa": 2.1, "kinetic_energy_and_motion": "Zn 58%, Sn 41%"}, {"frequency_cm-1": 270, "symmetry": "B1", "allowed_in": "Raman", "gruneisen_parameter": 1.06, "slope_cm-1_per_GPa": 1.9, "kinetic_energy_and_motion": "Sn 66%, Zn 33%"}, {"frequency_cm-1": 437, "symmetry": "E", "allowed_in": "Raman and infrared", "gruneisen_parameter": 1.88, "slope_cm-1_per_GPa": 5.4, "kinetic_energy_and_motion": "N 91%; stretches Zn–N"}, {"frequency_cm-1": 440, "symmetry": "B2", "allowed_in": "Raman and infrared", "gruneisen_parameter": 1.85, "slope_cm-1_per_GPa": 5.4, "kinetic_energy_and_motion": "N 89%; stretches Zn–N"}, {"frequency_cm-1": 518, "symmetry": "A2", "allowed_in": "neither Raman nor infrared", "gruneisen_parameter": 1.53, "slope_cm-1_per_GPa": 5.2, "kinetic_energy_and_motion": "N 100%; stretches Zn–N"}, {"frequency_cm-1": 521, "symmetry": "E", "allowed_in": "Raman and infrared", "gruneisen_parameter": 1.49, "slope_cm-1_per_GPa": 5.1, "kinetic_energy_and_motion": "N 90%; stretches Sn–N and Zn–N"}, {"frequency_cm-1": 561, "symmetry": "A1", "allowed_in": "Raman", "gruneisen_parameter": 1.36, "slope_cm-1_per_GPa": 5.0, "kinetic_energy_and_motion": "N 100%; stretches Sn–N and Zn–N"}, {"frequency_cm-1": 591, "symmetry": "B1", "allowed_in": "Raman", "gruneisen_parameter": 1.32, "slope_cm-1_per_GPa": 5.2, "kinetic_energy_and_motion": "N 96%; stretches Sn–N and Zn–N"}, {"frequency_cm-1": 622, "symmetry": "E", "allowed_in": "Raman and infrared", "gruneisen_parameter": 1.18, "slope_cm-1_per_GPa": 4.8, "kinetic_energy_and_motion": "N 94%; stretches Sn–N"}, {"frequency_cm-1": 635, "symmetry": "B2", "allowed_in": "Raman and infrared", "gruneisen_parameter": 1.14, "slope_cm-1_per_GPa": 4.8, "kinetic_energy_and_motion": "N 94%; stretches Sn–N"}, {"frequency_cm-1": 662, "symmetry": "A2", "allowed_in": "neither Raman nor infrared", "gruneisen_parameter": 1.13, "slope_cm-1_per_GPa": 5.0, "kinetic_energy_and_motion": "N 100%; stretches Sn–N"}], "bulk_modulus_GPa": 152, "percent_change_of_axes_for_1_percent_of_volume": {"a": 0.37, "c": 0.27}}, "structure": {"cell": {"a": 4.745, "c": 9.575}, "sites": [["Zn", "4a", 0, 0, 0], ["Sn", "4b", 0, 0, 0.5], ["N", "8d", 0.2468, 0.25, 0.125]], "relaxed_in": "r²SCAN", "starting_structure": "a calculated one from the Open Quantum Materials Database"}, "ground_state": {"method": "r²SCAN", "program": "dft", "energy_above_hull_meV_per_atom": 8, "magnetic_order": "none"}, "notes_on_the_results": {"notes": ["A separate calculation of its harmonic spectrum, by frozen waves, found no imaginary mode at its own wavevectors.", "The remaining notes are on the crystal's structure and ground state.", "The crystal lies 8 meV per atom above another structure of this formula, one from the Materials Project in space group Pna2_1.", "In r²SCAN, a gap as narrow as this crystal's is often half the real one, or less."]}, "run_times": {"this_property": ["r²SCAN relaxation in a fixed cell, 5 runs (8 atoms, 400 k-points): from 12 s (1 step) to 21 s (3 steps) on 4 vCPUs (AMD EPYC), summing to 80 s.", "r²SCAN DFPT Γ-point phonons with their ground state, 3 runs (8 atoms, 400 k-points): 24 to 25 s each on 16 vCPUs (AMD EPYC), summing to 74 s.", "Together these used 25 vCPU-minutes."]}}